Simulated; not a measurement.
{"formula": "PbZrO3", "space_group": "Amm2", "property": "pair of antisites", "of": {"defect": "Pb and Zr on each other's sites", "charge": 0}, "method": {"name": "r²SCAN supercell, relaxed in a fixed cell", "program": "dft", "known_error": "It wasn't checked against measurement; in seven tests a larger cell changed it by up to 0.34 eV, and may change it by more where the two atoms aren't neighbours or leave their sites."}, "notes": ["Only the neutral defect was calculated, though in a crystal with a gap a charged one may cost less.", "The values leave out spin–orbit coupling.", "The remaining notes are on the crystal's structure and ground state.", "A real form can lie above another if it is made at high pressure or temperature. DFT can also misrank two forms, as r²SCAN puts rutile above anatase, and hcp Co above bcc.", "The gap in r²SCAN is typically 20 to 30% too narrow, by our tests.", "With spin–orbit coupling a gap in r²SCAN is usually too narrow, so it needn't be nearer the real one than the gap without."], "caution": "The crystal's structure or ground state is in some doubt; see the notes after the results.", "values": {"energy_to_exchange_two_nearby_atoms_eV": null}, "structure": {"cell": {"a": 4.134, "b": 5.894, "c": 6.024}, "sites": [["Pb", "2a", 0, 0, 0], ["Zr", "2b", 0.5, 0, 0.4408], ["O", "2a", 0, 0, 0.389], ["O", "4e", 0.5, 0.2342, 0.1516]], "relaxed_in": "r²SCAN", "starting_structure": "a calculated one from the Materials Project"}, "ground_state": {"method": "r²SCAN", "program": "dft", "energy_above_hull_meV_per_atom": 41, "magnetic_order": "none"}, "notes_on_the_results": {"notes": ["Its energy isn't settled. The crystal itself has a lower form, into which the defect lets it relax. With both atoms back on their own sites, the supercell of 60 atoms relaxes to 6 meV per atom under the crystal, or 0.37 eV in all. There O has moved furthest, by 0.31 Å, and to within 0.1 Å the space group is Cc. In a supercell of 60 atoms that repeats every 10.2 Å, the calculation gave 2.75 eV for the exchange of Pb–Zr (3.62 Å). The swap is set against the supercell relaxed without it, which lies 0.37 eV under the undistorted crystal. A lone swap's energy in this crystal may be very different, so nothing here counts as a value. A learned potential (PET-OMat) finds the crystal itself ready to distort, as DFT does, so DFT started from the undistorted crystal. Other minima weren't looked for, and one may be lower.", "The remaining notes are on the crystal's structure and ground state.", "Another structure of this formula, a measured one (COD 2003071) in space group Pbam, lies 8 meV per atom below the crystal."]}, "run_times": {"this_property": ["The learned potential PET-OMat, relaxations of a supercell with an antisite pair (60 atoms, 2 defect positions): 48 s on 16 vCPUs (Intel Xeon).", "r²SCAN relaxation in a fixed cell, 3 runs (60 atoms, 8 k-points): from 31 s (7 steps) to 2.0 min (19 steps) on 16 vCPUs (AMD EPYC), summing to 4.3 min.", "r²SCAN single point, 6 runs (60 atoms): from 26 s (8 k-points, spin-polarised) to 44 s (3×3×3 k-mesh) on 16 vCPUs (AMD EPYC), summing to 3.5 min.", "r²SCAN single point, 2 runs (5 atoms): 4 s (96 k-points) and 12 s (324 k-points) on 4 vCPUs (Intel Xeon).", "Together these used 2.3 vCPU-hours.", "Its runs, timed or not, include those on the perfect crystal."]}}